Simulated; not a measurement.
{"formula": "HgPaI6", "space_group": "C2/m", "property": "magnetic ground state among collinear orders", "method": {"name": "r²SCAN+rVV10", "program": "dft", "known_error": "On compounds of Ce, Yb and the actinides in our tests, it told rightly whether a magnet has a net moment or is an antiferromagnet in 29 of 41, and gave moments to 30 of 43 that have no magnetic order. Its competing phases and elements may have used any of our builds. Put on one zero, their energies agreed within 0.13 meV per atom in nine of ten, but about one magnetic run in fifty ended in another state."}, "notes": ["The moments are spins alone, and a site's is that within a sphere whose radius is about 0.4 of its atom's shortest bond.", "The values with spin–orbit coupling rest on a further run, with no atom moved and the spins started along c. All the others leave it out.", "Few compounds of Pa have been made, so a missing competing phase is likelier than usual.", "A partly filled 5f shell has several states in r²SCAN, and a calculation can end in one that is up to 0.1 eV per atom above the lowest, with another gap and another ranking of the magnetic orders.", "The moments on protactinium are the spins alone, without the orbital moment, which opposes the spin and is usually as large or larger. The real moments on protactinium, and their order, may be quite different, or they may vanish.", "r²SCAN puts the filled 5f levels of protactinium too high and the empty ones too low, so the real gap may be much wider than r²SCAN's, as it was by 1.5 to 2 eV in our tests of three dioxides."], "caution": "Some of these results are doubtful; see the notes after them.", "structure": {"cell": {"a": 7.469, "b": 12.74, "c": 7.499, "beta": 112.01}, "sites": [["Hg", "2a", 0, 0, 0], ["Pa", "2d", 0, 0.5, 0.5], ["I", "4i", 0.2616, 0, 0.7411], ["I", "8j", 0.2604, 0.3296, 0.7562]], "relaxed_in": "r²SCAN+rVV10", "starting_structure": "a calculated one from the Open Quantum Materials Database"}, "values": {"magnetic_order": "ferromagnetic", "kind_of_order_is_decided_in_this_method": false, "net_moment_μB_per_formula_unit": 1.0, "magnetisation_T": 0.035, "site_moments_μB": {"Pa": 1.03}, "with_spin_orbit": {"sizes_of_spin_moments_μB": {"Pa": 0.9}, "net_spin_moment_μB_per_formula_unit": 0.92}, "without_it_on_the_same_k_points": {"sizes_of_spin_moments_μB": {"Pa": 1.02}, "net_spin_moment_μB_per_formula_unit": 1.0}, "list_of_orders": [{"order": "spins opposed in half of the Pa–Pa pairs at 7.38 Å and none at 7.50 Å", "energy_meV_per_magnetic_atom": -0.2}, {"order": "spins opposed in all of the Pa–Pa pairs at 7.38 Å and all at 7.50 Å", "energy_meV_per_magnetic_atom": -0.1}, {"order": "spins opposed in none of the Pa–Pa pairs at 7.38 Å and all at 7.50 Å", "energy_meV_per_magnetic_atom": -0.1}, {"order": "parallel spins", "energy_meV_per_magnetic_atom": 0}]}, "ground_state": {"method": "r²SCAN+rVV10", "program": "dft", "energy_above_hull_meV_per_atom": 67}, "notes_on_the_results": {"notes": ["By their coarse meshes of k-points, the list's energies can be several meV off.", "Started from a learned potential's guess instead, DFT relaxes the crystal into another form, with space group P-1 and 41.94 Å³ per atom, which is 5 meV per atom lower. That form is ferromagnetic, with moments of up to 1.03 μB within atomic spheres.", "The magnetic order is undecided, since the lowest states are too close to rank with confidence. One of them has opposed spins and no net moment, and the values are for another. The spins lie 7.4 Å or more apart and hardly couple, so they would be paramagnetic at all but the lowest temperatures.", "No state is clearly lower than this one, of those found from 11 collinear starts. The list's distances and energies, per Pa, are from rougher runs with fewer k-points, on the structure relaxed from parallel spins. With the full k-points, and relaxed only where that promised a gain, the best other state lies 0.2 meV per Pa lower. That is so slight that parallel spins are shown by convention. The list leaves out further states, from +0.1 up."]}}